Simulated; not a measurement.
{"formula": "Ba2MnPtO6", "space_group": "P-3m1", "property": "magnetic ground state among collinear orders", "method": {"name": "r²SCAN+U (U = 1.7 eV on Mn)", "program": "dft", "known_error": "On oxides and halides with a U in our tests, it told rightly whether a magnet has a net moment or is an antiferromagnet in 158 of 184, missed measured ordered moments by 0.3 μB on average, and gave an order to 10 of 11 that really have none. Its competing phases and elements may have used one too. Put on one zero, their energies agreed within 0.13 meV per atom in nine of ten, but about one magnetic run in fifty ended in another state."}, "notes": ["The moments are spins alone, and a site's is that within a sphere whose radius is about 0.4 of its atom's shortest bond.", "The values with spin–orbit coupling rest on a further run, with no atom moved and the spins started along c. All the others leave it out.", "In our tests on oxides, the gap in r²SCAN with a U missed measured ones by 0.5 eV on average, and was about as often too wide as too narrow."], "caution": "Some of these results are doubtful; see the notes after them.", "values": {"magnetic_order": "antiferromagnetic", "kind_of_order_is_decided_in_this_method": true, "net_moment_μB_per_formula_unit": 0.0, "site_moments_μB": {"Mn": [2.59, -2.59]}, "with_spin_orbit": {"sizes_of_spin_moments_μB": {"Mn": 2.59}}, "without_it_on_the_same_k_points": {"sizes_of_spin_moments_μB": {"Mn": 2.59}}, "list_of_orders": [{"order": "the ground state's order (spins opposed in all of the Mn–Mn pairs at 5.13 Å and 2/3 at 5.71 Å)", "energy_meV_per_magnetic_atom": -5.6}, {"order": "spins opposed in all of the Mn–Mn pairs at 5.13 Å and none at 5.71 Å", "energy_meV_per_magnetic_atom": -4.6}, {"order": "spins opposed in none of the Mn–Mn pairs at 5.13 Å and 2/3 at 5.71 Å", "energy_meV_per_magnetic_atom": -1.2}, {"order": "parallel spins", "energy_meV_per_magnetic_atom": 0}]}, "structure": {"cell": {"a": 5.712, "c": 5.12}, "sites": [["Ba", "2d", "1/3", "2/3", 0.2364], ["Mn", "1a", 0, 0, 0], ["Pt", "1b", 0, 0, 0.5], ["O", "6i", 0.1511, 0.8489, 0.7667]], "relaxed_in": "r²SCAN+U (U = 1.7 eV on Mn)", "starting_structure": "a calculated one from the Alexandria database"}, "ground_state": {"method": "r²SCAN+U", "program": "dft", "energy_above_hull_meV_per_atom": 16}, "notes_on_the_results": {"notes": ["By their coarse meshes of k-points, the list's energies can be several meV off.", "Spins are opposed in all of the Mn–Mn pairs at 5.12 Å and in 2/3 at 5.71 Å. The spins form alternating (011) layers, 3.6 Å apart.", "This is the lowest state found from five collinear starts. The list's distances and energies, per Mn, are from rougher runs with fewer k-points, on the structure relaxed from parallel spins. With the two compared states relaxed and with the full k-points, this state lies 5.8 meV per Mn below parallel spins. The list leaves out the state without moments, which lies at +3001."]}}